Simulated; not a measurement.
{"film": "TiSi2", "face": "C54-TiSi₂(131)", "precursor": "Ti(N(CH3)2)4", "co_reactants": ["Si3H8"], "about": "A calculated cycle of thermal atomic layer deposition (ALD), in growth on one face of the film itself, so it says nothing of nucleation on another material. Its values are calculated, and use a measurement only where they say so. The precursor and the process may never have been tried, and volatility wasn't calculated. * marks an adsorbed species, (g) a gas and (s) a solid. Formulas show which atoms are joined, and no multiple bonds.", "caveat": "In rev-vdW-DF2's tests of this slab with Cl, CO and an adatom, a finer k-mesh than the energies' moved an energy of adsorption by up to 0.01 eV (0.8%), a wider cell (where the site was the same) by 0.008 eV (0.5%), and more held layers by 0.01 eV (0.7%), where the percentages are of those energies' mean size. By rev-vdW-DF2's static energies this ending would take up more Si even at the film's Si-poor limit, so a lone fragment here binds to a face that would probably be partly covered. The film is taken to be this form of the crystal, though it may grow in another, or be amorphous.", "series": ["Thermal ALD on C54-TiSi₂(131) with Si3H8, in which the metal's precursor changes", "Thermal ALD on C54-TiSi₂(131) from Ti(N(CH3)2)4, in which the co-reactant changes", "Thermal ALD from Ti(N(CH3)2)4 and Si3H8, in which the film or its face changes"], "conditions": "Ti(N(CH3)2)4 at 10 Pa for 2 s, then Si3H8 at 100 Pa for 10 s, each followed by 5 s in vacuum.", "method": {"slab": "The slab was cut from the crystal at rev-vdW-DF2's lattice (a = 4.805, b = 8.267, c = 8.541 Å), and is 7.5 Å thick, with its lowest 50% of atoms held and Si and Ti outermost. In rev-vdW-DF2 its surface energy is 10% above that of the lowest face that was tried, (111), at chemical potentials midway between those of the film's equilibria with its two neighbouring solids.", "dft": "Plane-wave PAW DFT in our DFT code. Each adsorbed fragment and each step was calculated alone on a slab about 11 to 14 Å wide. Learned potentials proposed poses and paths, and rev-vdW-DF2 gave the structures and the adsorbates' harmonic vibrations. r²SCAN+rVV10, optB88-vdW and RPBE are single points on those. optB88-vdW is close kin to rev-vdW-DF2, so their agreement shows little. RPBE has no dispersion, and can leave a molecule unbound on those structures, which acts as a false barrier to its landing, so its kinetics means little for bulky precursors.", "network": "The steps were listed by rule: the loss of each ligand, the scissions of small fragments, chosen transfers of H and of ligands, and the ways to volatile products. A step outside that list may be faster. A metal complex or silane that any of our cycles doses is taken only in the pose in which it lands, even where a step makes it on the face. Some have a form that is lower by 0.2 to about 2 eV, so such a step can be far too slow. A larger ligand breaks down only by the one or two routes that a rough search with the learned potential PET-MAD found easiest, and takes H in one order. That choice matters: for one Ru precursor, adding other cycles' carbon fragments cut the growth 7 to 600 times, and the precursor's own deposition thousands of times.", "rates": "Harmonic transition-state theory, on the adsorbates' own modes less a saddle's lowest, with those under 50 cm⁻¹ raised to that, and ideal gases with their full entropy. There's no tunnelling, and equivalent paths count once. Diffusion and a molecule's landing in its adsorbed state are assumed to have no barrier. An atom joins or leaves a solid, with no barrier, as a bare adatom. On a flat face a lone one usually lies well above the solid, so the last ligand may leave more easily at a real step or island. A metal atom can also do so with one of the face's O, as at a kink, and in a further run with one halogen. Either can give etching, which may or may not be real. Where DFT's layers of a compound film's own elements, or of Al or Zn, gather into islands, atoms also pass straight between those and the solids, which can speed etching as well as growth, though a step's values are a lone adatom's. Other atoms first have to leave theirs.", "simulation": "Our own mean-field rate equations, with 15 sites a nm² and nothing fitted to measurements, ran from the clean face for up to 100 cycles. Residues can go on building up for thousands, so even a growth that isn't marked as still changing may later fall, or stop. By-products never return, one with a metal, Si or B but no C or H leaves no faster than its vapour pressure in that functional allows (where it isn't also a reactant, and the calculated solids and 100 Pa of O2 can make it up; RPBE's is often many powers of ten above the others', and can give false etching), and the face keeps its structure. In a cycle, residues stay on top and block the face, and a solid that their chemical potentials favour is only noted. The precursor was also run by itself, on the steps that all its cycles on this face share, and once more with its metal's carbides, nitrides, oxides and phosphides free to grow and one atomic layer of the film within reach. Any carbon of its own can also become graphite, with no barrier, in a third such run, and in no other. In those three its own O, and its N except on a nitride, are crowded as its other fragments are. No other solid has a surface of its own, so the model can miss the growth of an oxide that ends a real window. The cycles ended sooner only where they repeated exactly, or were very slow to integrate. Any others are marked as still changing if their deposit varied by over 5% plus 0.005 atoms a nm² in the last 30, unless they swing. A swing's mean can depend on the time steps. The metal and each calculated compound of the film's two elements can grow, with no barrier to nucleation or to mixing, though a bare metal atom reaches a compound only through its pure solid, and one atomic layer of the earlier film can react in each cycle, or in the whole of a reactant's run by itself. Many windows rest on that depth. Si or B that nothing takes up stays adsorbed, so its dose limits itself by assumption. Bare foreign adatoms that are under 1e-20 a site name no solid, unless the face also holds islands of them, or bare carbon chains.", "crowding": "A fragment's binding weakens as in DFT's layers of it, or of one with the same two or more atoms other than H, and steeply beyond the densest, which a small cell can make too sharp for a large ligand. Any other, and NH3, is raised by the layer's spreading pressure times its van der Waals footprint, and if it's volatile by at most its binding. Any attraction in DFT's layers is left out, unless single atoms gather into islands. A gas with a calculated vapour pressure counts as volatile above 1e-4 Pa, a sharp switch that can itself start or stop the growth. Only this cycle's own layers lend their curves, so another cycle on this face may crowd the same fragment differently. A molecule that may lie on top of the layer takes almost no room, so one that evaporates slowly can pile up past a layer. A metal complex's saddle is raised as its reactants are, and any other by the mean of its two sides. There are no hydrogen bonds between unlike species, so NH3 and H2O are hindered too much. In 5678 of our rev-vdW-DF2 calculations of a fragment or a saddle in a layer of another, made after this rule was chosen, the mean rise was 0.52 eV, and 0.80 eV by this rule, whose mean error was 0.50 eV (77% of the rises' mean size). 40% of those layers were of O, CO, Cl or F, and 75% on pure metals. A full layer can jam, since a step's products need their whole size in it, which can give a false lack of growth. Growth can be very sensitive to those sizes: making one residue 7% smaller cut one cycle's a hundredfold, and giving fragments that differ only in H their own sizes, in place of one, moved some onsets by over 200 K, in several functionals alike. The model also assumes that H crowds only H, that bare metal atoms crowd only each other, that a co-reactant's own O, N, halogen, Si, B, Al or Zn species crowd only each other (but for O beside a halide or oxide precursor), and that all the rest crowd each other. In DFT's layers those groups do crowd each other. The assumption stands in for a real layer's defects and for reactions on top of it, so the groups' amounts can add up to more than a real face holds. One further run has a single group. Where a layer was calculated in two cells, and its lone fragment binds more strongly in the wider one than in the narrower, that gain is left out, as is any smaller repulsion."}, "checks_against_measurements": ["This model missed our pass mark against published processes (70% of each outcome right, and temperatures within 50 K, better than guessing their median and 75% in order). So did an earlier version, whose cases guided its changes. It ran at its own doses, on flat faces, and is fitted to no case, but wasn't built blind to any. Growth counted, self-limited or not, at any temperature that the paper tried, unless one foreign solid stayed favoured. The figures are rev-vdW-DF2's. Its new cases are too few for a pass. Of 6 processes that grew the metal, it grew it in 3, but all of those are just old cases with one more dose. In 6 that grew an oxide or a nitride, it grew no metal, but nothing else either. For 7 precursors, its temperatures of decomposition were a mean 219 K from the published ones (42% of the absolute temperature; +162 K with its sign), or 120 K (23%; +40 K) if their carbon can become graphite, against 85 K for guessing their median. Many of the published ones are only upper bounds, and one is disputed. On the old cases, which are no test of the changes, it grew the metal in 19 of the 24 that did (RPBE in 4, and rev-vdW-DF2 in 2 if every adsorbate crowds every other), and wrongly in 3 of the 11 that didn't. It was off by 78 K (16%; +58 K) in 18 lowest reported temperatures of growth, against 47 K for guessing, and by 267 K (50%; +255 K) in 8 of decomposition, or 126 K (24%; +37 K) with graphite, against 86 K. Temperatures outside 50 to 650 °C count as those ends, and without graphite 9 of the 15 precursors didn't decompose below 650 °C. Most of the processes that grew the metal burn the ligands of Ru, Rh or Ir, and none confirms the model's growth from a chloride, or of a silicide or an aluminide.", "The model also missed our pass mark on published processes for Co, Cu, Ni, Pt, W and four nitrides, with no silicide or aluminide among them. They were listed beforehand, but the model was then changed after runs on closely related cycles, and a few weren't calculated. In rev-vdW-DF2 it grew the metal in 13 of 15 that did (7 if every adsorbate crowds every other, and 4 in RPBE), though two of those were only a Cu precursor's own decomposition. The count stayed at 13 until more of nitrogen's steps were added, which made it 14, but that came after these results had been seen, so the gain is no test. It grew the metal in just 2 of 12 more that had been set aside as poorer tests. It grew a conducting nitride in 2 of 10 that did, and only from 450 °C. Of 28 that gave an oxide, another nitride or nothing, it wrongly grew the conductor in 11 (4 with that crowding), and nothing in 14. With O₂ or O₃ as the only co-reactant, all 12 processes of Co, Cu, Ni and W really gave oxides, but it gave the metal in 7. It was off by a mean 122 K (23% of the absolute temperature; +89 K with its sign) in 11 lowest reported temperatures of growth, most of all on the nitrides, against 79 K for guessing their median. In 11 temperatures of decomposition, many only bounds and none on Cu or Ni, it was off by 264 K (51%; +264 K), or 135 K (26%; +84 K) with graphite, against 66 K. Those figures count as 650 °C the 2 that didn't grow below that, and the 7 that didn't decompose (1 with graphite).", "Against the tabulated enthalpies of 26 whole reactions of 12 precursors (halides, carbonyls and RuO₄), for each molecule of precursor, the mean absolute error was 1.57 eV (47% of the mean size) in rev-vdW-DF2, 1.59 (47%) in r²SCAN+rVV10, 1.94 (57%) in optB88-vdW and 1.76 (52%) in RPBE. Every one was too far uphill in every method, so the methods' spread doesn't show this error. VASP repeated three of them in all but RPBE, and was a further 0.05 to 0.36 eV uphill (2% to 13% of the error). In rev-vdW-DF2, 93 differences between them of over 0.3 eV (5.1 on average) were 15% off, and 95% had the right sign. So rev-vdW-DF2 missed our pass mark (0.5 eV and 15%). For 3 that burn two precursors' ligands, the mean absolute error was 5.53 eV (8.9% of the mean size) in rev-vdW-DF2, 4.46 (7.1%) in r²SCAN+rVV10, 5.67 (9.1%) in optB88-vdW and 4.88 (7.8%) in RPBE. So rev-vdW-DF2 missed our pass mark (the same).", "Against 15 barriers of small molecules on Ru, Rh, Ir and NiAl, derived from measurements (three are those of functionals that match molecular beams, one of them RPBE), the mean absolute error was 0.41 eV (46% of the mean size) in rev-vdW-DF2, 0.50 (55%) in r²SCAN+rVV10, 0.35 (39%) in optB88-vdW and 0.16 (18%) in RPBE. On average rev-vdW-DF2 put the 7 from the gas 0.56 eV (77%) too low, the 5 splittings on the surface 0.29 eV (31%) too low and the 3 recombinations 0.28 eV (22%) too high. In rev-vdW-DF2, 29 differences between them of over 0.2 eV (0.87 on average) were 58% off, and 86% had the right sign. So rev-vdW-DF2 missed our pass mark (0.2 eV and 25%, with differences under 50% off and 85% right in sign). RPBE met it. Trends between faces are barely tested. No measured case had a halogen, a precursor or a large ligand, or was on Mo or a silicide.", "Against 9 binding energies of H, O and small molecules on Ru, Rh and Ir, derived from measurements, the mean absolute error was 0.33 eV (29% of the mean size) in rev-vdW-DF2, 0.49 (43%) in r²SCAN+rVV10, 0.33 (29%) in optB88-vdW and 0.29 (25%) in RPBE. In rev-vdW-DF2, all of them were too strong. RPBE's error is mostly that of NH₃ and two alkanes, which it binds too weakly or not at all. In rev-vdW-DF2, 7 differences between them of over 0.2 eV (0.61 on average) were 25% off, and 100% had the right sign. So rev-vdW-DF2 missed our pass mark (0.2 eV and 25%, with differences under 50% off and 85% right in sign). Trends between faces are barely tested. No measured case had a halogen, a precursor or a large ligand, or was on Mo or a compound."], "this_network": {"fragments": 63, "steps": {"with a saddle": 96, "with no saddle on their lowest proposed path": 2, "with an estimated top": 2}, "layers": 16}, "how_steps_are_given": "Each functional's list is the reaction energy and the barrier (electronic, in eV), and log10 of the rate constant per second at 200, 300 and 400 °C. All are for the bare face, and count from reactants that lie apart, so crowding changes them. A rate is the constant times each reactant's coverage, and a landing's is for one site at its dose's pressure. The bonds and the prefactor are rev-vdW-DF2's, and the prefactor goes with the electronic barrier at 300 °C. The lists of fastest steps rank only scissions, chosen transfers and desorption, and not additions or most other reverse steps, which may be faster.", "cycle": {"simulation": "rev-vdW-DF2's at 400 °C", "outcome": "no growth of TiSi2, with solid SiC favoured", "route": "A closed route for one unit of film, which doesn't run at any useful rate. It's pieced together from the commonest steps in any of that simulation's cycles, with a preference for taking up a co-reactant and for ordinary by-products.", "net": {"reaction": "Ti(N(CH3)2)4(g) + 2/3 Si3H8(g) → TiSi2(s) + 2 HN(CH3)2(g) + 2 CH3NCH2(g) + 8/3 H2(g)", "electronic energy, and free energy at 200, 300 and 400 °C with each gas at 1 bar, in eV": {"rev-vdW-DF2": [2.0, -1.23, -1.85, -2.47], "r²SCAN+rVV10": [2.37, -0.87, -1.49, -2.1], "optB88-vdW": [2.57, -0.66, -1.28, -1.9], "RPBE": [1.59, -1.64, -2.26, -2.88]}, "agreement": "The functionals agree on the sign at 300 °C, where they differ by up to 0.98 eV, or 57% of its mean size.", "by_other_methods": {"about": "Enthalpy at 298 K, partly from measurement. The gases and the solid's free atoms are in each method, in Gaussians, with rev-vdW-DF2's vibrations. The atoms condense by their elements' measured enthalpies of sublimation (CRC Handbook, 2000), and a compound forms from its elements in rev-vdW-DF2. It has no spin–orbit coupling, whose lowering of a heavy atom would put deposition further downhill. No rate or simulation uses it. Against the tabulated enthalpies of 12 reductions of gaseous halides and oxides by H₂, the mean absolute error was 0.46 eV (20% of the mean size) in ωB97M-V, 0.55 (23%) in ωB97M(2) and 0.35 (15%) in CCSD(T). So ωB97M-V missed our pass mark (0.5 eV and 15%). On the 26 reactions by which the slabs' methods were checked, the mean absolute error was 0.72 eV (21% of the mean size) in ωB97M-V, 0.85 (25%) in ωB97M(2) and 0.32 (9.4%) in CCSD(T). On the 3 that burn ligands, the mean absolute error was 1.68 eV (2.7% of the mean size) in ωB97M-V, 1.68 (2.7%) in ωB97M(2) and 0.32 (2.1%) in CCSD(T) (on the 1 that gave a value). No scored case had Rh or Ir.", "enthalpy_at_25_°C_eV": {"CCSD(T)": 1.51, "ωB97M-V": 0.97, "ωB97M(2)": 1.34}}}, "doses": [{"dose": "Ti(N(CH3)2)4", "sum": "Ti(N(CH3)2)4(g) + 2 Si* → TiSi2(s) + 2 HN(CH3)2(g) + 2 CH3NCH2(g)", "steps": [{"step": "Ti(N(CH3)2)4(g) → Ti(N(CH3)2)4*", "rev-vdW-DF2": [-2.84, 0.0, 3.7, 3.7, 3.7], "r²SCAN+rVV10": [-3.1, 0.0, 3.7, 3.7, 3.7], "optB88-vdW": [-2.9, 0.0, 3.7, 3.7, 3.7], "RPBE": [0.13, 0.13, -10.2, -9.7, -9.3]}, {"step": "Ti(N(CH3)2)4* → Ti(N(CH3)2)3* + N(CH3)2*", "note": "Its lowest proposed path had no saddle. Any further barrier is the height of a pose on that path over the lowest one.", "rev-vdW-DF2": [-1.56, 0.12, 12.7, 12.9, 13.1], "r²SCAN+rVV10": [-1.53, 0.2, 11.9, 12.3, 12.6], "optB88-vdW": [-1.58, 0.03, 13.0, 13.1, 13.1], "RPBE": [-2.05, 0.0, 13.0, 13.1, 13.1], "log10_prefactor": 14.0}, {"step": "Ti(N(CH3)2)3* → Ti(N(CH3)2)2* + N(CH3)2*", "rev-vdW-DF2": [-0.16, 1.09, 0.9, 3.0, 4.4], "r²SCAN+rVV10": [-0.09, 1.2, -0.2, 2.0, 3.6], "optB88-vdW": [-0.15, 1.05, 1.4, 3.4, 4.7], "RPBE": [-0.3, 1.05, 1.3, 3.3, 4.7], "bonds_at_the_saddle": "Ti–N 2.89 Å", "log10_prefactor": 12.5}, {"step": "Ti(N(CH3)2)2* → Ti(CH3NCH2)(N(CH3)2)* + H*", "rev-vdW-DF2": [0.17, 0.48, 8.2, 8.8, 9.3], "r²SCAN+rVV10": [0.2, 0.53, 7.6, 8.3, 8.9], "optB88-vdW": [0.17, 0.55, 7.4, 8.2, 8.8], "RPBE": [0.21, 0.66, 6.2, 7.2, 7.9], "bonds_at_the_saddle": "C–H 1.77 Å", "log10_prefactor": 13.0}, {"step": "Ti(CH3NCH2)(N(CH3)2)* → Ti(N(CH3)2)* + CH3NCH2*", "rev-vdW-DF2": [0.89, 1.59, -4.1, -1.2, 0.8], "r²SCAN+rVV10": [0.96, 1.82, -6.5, -3.2, -0.9], "optB88-vdW": [0.96, 1.65, -4.8, -1.8, 0.3], "RPBE": [1.04, 1.82, -6.5, -3.2, -0.9], "bonds_at_the_saddle": "Ti–N 2.77 Å", "log10_prefactor": 12.8}, {"step": "Ti(N(CH3)2)* → Ti(CH3NCH2)* + H*", "rev-vdW-DF2": [0.27, 0.58, 7.7, 8.6, 9.2], "r²SCAN+rVV10": [0.29, 0.6, 7.5, 8.4, 9.0], "optB88-vdW": [0.28, 0.64, 7.1, 8.0, 8.7], "RPBE": [0.26, 0.63, 7.2, 8.1, 8.8], "bonds_at_the_saddle": "C–H 1.53 Å", "log10_prefactor": 13.7}, {"step": "Ti(CH3NCH2)* → Ti* + CH3NCH2*", "note": "Its lowest proposed path had no saddle. Any further barrier is the height of a pose on that path over the lowest one.", "rev-vdW-DF2": [0.35, 0.7, 5.8, 7.1, 8.1], "r²SCAN+rVV10": [0.35, 0.72, 5.6, 7.0, 8.0], "optB88-vdW": [0.38, 0.69, 5.8, 7.2, 8.2], "RPBE": [0.56, 0.78, 5.0, 6.5, 7.5], "log10_prefactor": 13.3}, {"step": "N(CH3)2* + H* → HN(CH3)2*", "times": "2", "rev-vdW-DF2": [-0.23, 0.68, 5.4, 6.7, 7.6], "r²SCAN+rVV10": [-0.36, 0.65, 5.7, 6.9, 7.8], "optB88-vdW": [-0.22, 0.72, 5.0, 6.3, 7.3], "RPBE": [-0.32, 0.67, 5.5, 6.7, 7.6], "bonds_at_the_saddle": "N–H 1.51 Å", "log10_prefactor": 12.6}, {"step": "HN(CH3)2* → HN(CH3)2(g)", "times": "2", "rev-vdW-DF2": [1.69, 1.69, -0.4, 2.5, 4.5], "r²SCAN+rVV10": [1.8, 1.8, -1.6, 1.5, 3.7], "optB88-vdW": [1.75, 1.75, -1.0, 2.0, 4.1], "RPBE": [0.93, 0.93, 7.6, 9.1, 10.2], "log10_prefactor": 17.3}, {"step": "CH3NCH2* → CH3NCH2(g)", "times": "2", "rev-vdW-DF2": [2.22, 2.22, -4.5, -0.5, 2.2], "r²SCAN+rVV10": [2.39, 2.39, -6.3, -2.0, 0.9], "optB88-vdW": [2.22, 2.22, -4.5, -0.5, 2.2], "RPBE": [1.25, 1.25, 5.9, 8.0, 9.5], "log10_prefactor": 19.0}, {"step": "Ti* → Ti(s)", "reaction_energy_eV": {"rev-vdW-DF2": -0.28, "r²SCAN+rVV10": -0.21, "optB88-vdW": -0.27, "RPBE": -0.27}}, {"step": "1/2 Ti(s) + Si* → 1/2 TiSi2(s)", "times": "2", "reaction_energy_eV": {"rev-vdW-DF2": -0.21, "r²SCAN+rVV10": -0.22, "optB88-vdW": -0.13, "RPBE": -0.18}}]}, {"dose": "Si3H8", "sum": "2/3 Si3H8(g) → 8/3 H2(g) + 2 Si*", "steps": [{"step": "Si3H8(g) → Si3H8*", "times": "2/3", "rev-vdW-DF2": [-2.23, 0.0, 4.9, 4.9, 4.8], "r²SCAN+rVV10": [-2.44, 0.0, 4.9, 4.9, 4.8], "optB88-vdW": [-1.89, 0.0, 4.9, 4.9, 4.8], "RPBE": [-0.68, 0.0, 4.9, 4.2, 3.4]}, {"step": "Si3H8* → SiH3SiH2SiH2* + H*", "times": "2/3", "rev-vdW-DF2": [-0.61, 0.12, 13.0, 13.1, 13.1], "r²SCAN+rVV10": [-0.5, 0.28, 11.3, 11.7, 12.0], "optB88-vdW": [-0.65, 0.09, 13.0, 13.1, 13.1], "RPBE": [-0.66, 0.11, 13.0, 13.1, 13.1], "bonds_at_the_saddle": "Si–H 1.93 Å", "log10_prefactor": 14.1}, {"step": "SiH3SiH2SiH2* → SiH2SiH2* + SiH3*", "times": "2/3", "rev-vdW-DF2": [-0.6, 0.52, 7.5, 8.5, 9.1], "r²SCAN+rVV10": [-0.78, 0.61, 6.6, 7.7, 8.5], "optB88-vdW": [-0.6, 0.49, 7.9, 8.8, 9.4], "RPBE": [-0.66, 0.53, 7.4, 8.4, 9.1], "bonds_at_the_saddle": "Si–Si 2.75 Å", "log10_prefactor": 13.1}, {"step": "SiH2SiH2* → 2 SiH2*", "times": "2/3", "rev-vdW-DF2": [-0.94, 0.19, 10.8, 11.1, 11.3], "r²SCAN+rVV10": [-1.1, 0.22, 10.5, 10.9, 11.1], "optB88-vdW": [-0.88, 0.24, 10.2, 10.6, 10.9], "RPBE": [-0.9, 0.26, 10.0, 10.5, 10.8], "bonds_at_the_saddle": "Si–Si 2.76 Å", "log10_prefactor": 12.8}, {"step": "SiH3* → SiH2* + H*", "times": "2/3", "rev-vdW-DF2": [-0.07, 0.37, 9.9, 10.6, 11.0], "r²SCAN+rVV10": [-0.07, 0.4, 9.7, 10.3, 10.8], "optB88-vdW": [-0.06, 0.36, 10.0, 10.7, 11.1], "RPBE": [-0.03, 0.41, 9.5, 10.2, 10.7], "bonds_at_the_saddle": "Si–H 2.75 Å", "log10_prefactor": 13.8}, {"step": "SiH2* → SiH* + H*", "times": "2", "rev-vdW-DF2": [0.02, 0.31, 10.5, 11.0, 11.4], "r²SCAN+rVV10": [0.13, 0.35, 10.1, 10.7, 11.1], "optB88-vdW": [0.03, 0.34, 10.2, 10.7, 11.2], "RPBE": [0.09, 0.32, 10.4, 10.9, 11.3], "bonds_at_the_saddle": "Si–H 2.15 Å", "log10_prefactor": 13.7}, {"step": "SiH* → Si* + H*", "times": "2", "rev-vdW-DF2": [-0.06, 0.19, 11.5, 11.9, 12.1], "r²SCAN+rVV10": [-0.04, 0.22, 11.2, 11.6, 11.8], "optB88-vdW": [-0.04, 0.22, 11.2, 11.6, 11.8], "RPBE": [-0.04, 0.19, 11.6, 11.9, 12.1], "bonds_at_the_saddle": "Si–H 1.98 Å", "log10_prefactor": 13.5}, {"step": "2 H* → H2*", "times": "8/3", "rev-vdW-DF2": [0.09, 0.53, 7.7, 8.7, 9.4], "r²SCAN+rVV10": [0.08, 0.51, 8.0, 8.9, 9.5], "optB88-vdW": [0.07, 0.58, 7.2, 8.2, 9.0], "RPBE": [0.02, 0.5, 8.0, 8.9, 9.6], "bonds_at_the_saddle": "H–H 1.12 Å", "log10_prefactor": 13.3}, {"step": "H2* → H2(g)", "times": "8/3", "rev-vdW-DF2": [0.39, 0.39, 10.4, 10.9, 11.3], "r²SCAN+rVV10": [0.43, 0.43, 9.9, 10.5, 11.0], "optB88-vdW": [0.38, 0.38, 10.4, 11.0, 11.3], "RPBE": [0.17, 0.17, 12.7, 12.8, 12.9], "log10_prefactor": 14.3}]}]}, "competing_reactions": {"fastest_steps_of_each_reactant_and_ligand": {"Ti(N(CH3)2)4*": [{"step": "Ti(N(CH3)2)4* → Ti(N(CH3)2)3* + N(CH3)2*", "values": "as above"}, {"step": "Ti(N(CH3)2)4* + H* → Ti(N(CH3)2)3* + HN(CH3)2*", "note": "Its top isn't a converged saddle, but is held where a learned potential's was.", "rev-vdW-DF2": [-1.8, 0.84, 6.1, 7.7, 8.8], "r²SCAN+rVV10": [-1.89, 0.93, 5.2, 6.9, 8.1], "optB88-vdW": [-1.79, 0.81, 6.5, 8.0, 9.0], "RPBE": [-2.37, 0.42, 10.7, 11.4, 12.0], "log10_prefactor": 15.1}, {"step": "Ti(N(CH3)2)4* → Ti(CH3NCH2)(N(CH3)2)3* + H*", "rev-vdW-DF2": [-0.34, 0.91, 5.1, 6.5, 7.5], "r²SCAN+rVV10": [-0.29, 1.0, 4.1, 5.7, 6.8], "optB88-vdW": [-0.29, 0.99, 4.2, 5.8, 6.9], "RPBE": [-0.21, 1.08, 3.4, 5.1, 6.3], "bonds_at_the_saddle": "C–H 1.65 Å", "log10_prefactor": 14.5}, {"step": "Ti(N(CH3)2)4* → Ti(N(CH3)2)4(g)", "rev-vdW-DF2": [2.84, 2.84, -4.7, 0.3, 3.8], "r²SCAN+rVV10": [3.1, 3.1, -7.5, -2.0, 1.9], "optB88-vdW": [2.9, 2.9, -5.3, -0.2, 3.4], "RPBE": [-0.13, 0.0, 13.0, 13.1, 13.1], "log10_prefactor": 25.3}], "Si3H8*": [{"step": "Si3H8* → SiH3SiH2SiH2* + H*", "values": "as above"}, {"step": "Si3H8* → SiH3SiHSiH3* + H*, with no saddle by assumption", "note": "Many starts of Si3H8* fell apart as they relaxed on the learned potential PET-MAD, so the simulation lets it split and rejoin with no saddle, beside any path that has one. DFT didn't test that.", "reaction_energy_eV": {"rev-vdW-DF2": -0.62, "r²SCAN+rVV10": -0.6, "optB88-vdW": -0.65, "RPBE": -0.61}}, {"step": "Si3H8* → SiH3SiHSiH3* + H*", "rev-vdW-DF2": [-0.62, 0.12, 12.1, 12.3, 12.5], "r²SCAN+rVV10": [-0.6, 0.14, 11.9, 12.1, 12.3], "optB88-vdW": [-0.65, 0.11, 12.2, 12.4, 12.6], "RPBE": [-0.61, 0.12, 12.1, 12.3, 12.5], "bonds_at_the_saddle": "Si–H 2.16 Å", "log10_prefactor": 13.4}, {"step": "Si3H8* → Si3H8(g)", "rev-vdW-DF2": [2.23, 2.23, -4.1, 0.1, 3.0], "r²SCAN+rVV10": [2.44, 2.44, -6.4, -1.8, 1.4], "optB88-vdW": [1.89, 1.89, -0.5, 3.1, 5.5], "RPBE": [0.68, 0.68, 12.4, 13.1, 13.1], "log10_prefactor": 19.7}], "N(CH3)2*": [{"step": "N(CH3)2* → CH3NCH2* + H*", "rev-vdW-DF2": [-0.03, 1.08, 1.3, 3.1, 4.3], "r²SCAN+rVV10": [-0.08, 1.05, 1.7, 3.4, 4.6], "optB88-vdW": [0.04, 1.2, 0.1, 2.1, 3.4], "RPBE": [0.3, 1.47, -2.8, -0.4, 1.4], "bonds_at_the_saddle": "C–H 1.64 Å", "log10_prefactor": 12.6}]}, "the_precursor_alone": {"about": "One dose and purge of the precursor on the clean face at 400 °C, in rev-vdW-DF2's simulation.", "gases_given_off_less_taken_up_per_nm2": {"H2(g)": 30, "HCN(g)": 11, "Ti(N(CH3)2)4(g)": -3.2, "HN(CH3)2(g)": 0.52, "CH3NCH2(g)": 0.22}, "left_on_each_nm2": {"C2*": 6.3, "Si*": 2.5, "N*": 0.75, "SiN(CH3)2*": 0.23}, "one_of_its_routes": "2/3 TiSi2(s) + Ti(N(CH3)2)4(g) → 1/3 Ti5Si4(s) + 4 HCN(g) + 10 H2(g) + 2 C2*", "steps": [{"step": "Ti(N(CH3)2)4(g) → Ti(N(CH3)2)4*", "values": "as above"}, {"step": "Ti(N(CH3)2)4* → Ti(N(CH3)2)3* + N(CH3)2*", "values": "as above"}, {"step": "Ti(N(CH3)2)3* → Ti(N(CH3)2)2* + N(CH3)2*", "values": "as above"}, {"step": "Ti(N(CH3)2)2* → Ti(CH3NCH2)(N(CH3)2)* + H*", "values": "as above"}, {"step": "Ti(CH3NCH2)(N(CH3)2)* → Ti(N(CH3)2)* + CH3NCH2*", "values": "as above"}, {"step": "Ti(N(CH3)2)* → Ti(CH3NCH2)* + H*", "values": "as above"}, {"step": "Ti(CH3NCH2)* → Ti* + CH3NCH2*", "values": "as above"}, {"step": "N(CH3)2* → CH3NCH2* + H*", "times": "2", "values": "as above"}, {"step": "CH3NCH2* → CH3NCH* + H*", "times": "4", "rev-vdW-DF2": [0.11, 0.6, 8.6, 9.5, 10.1], "r²SCAN+rVV10": [0.14, 0.67, 7.8, 8.9, 9.6], "optB88-vdW": [0.14, 0.66, 8.0, 9.0, 9.7], "RPBE": [0.22, 0.7, 7.5, 8.5, 9.3], "bonds_at_the_saddle": "C–H 1.68 Å", "log10_prefactor": 14.7}, {"step": "CH3NCH* → CH3NC* + H*", "times": "4", "rev-vdW-DF2": [0.45, 0.75, 7.5, 8.7, 9.5], "r²SCAN+rVV10": [0.56, 0.85, 6.4, 7.8, 8.7], "optB88-vdW": [0.44, 0.8, 7.0, 8.3, 9.2], "RPBE": [0.41, 0.71, 7.9, 9.0, 9.8], "bonds_at_the_saddle": "C–H 1.67 Å", "log10_prefactor": 15.3}, {"step": "CH3NC* → CH2NC* + H*", "times": "4", "rev-vdW-DF2": [0.5, 0.84, 4.7, 6.0, 6.9], "r²SCAN+rVV10": [0.54, 0.87, 4.4, 5.7, 6.7], "optB88-vdW": [0.49, 0.9, 4.1, 5.5, 6.5], "RPBE": [0.56, 1.02, 2.7, 4.4, 5.5], "bonds_at_the_saddle": "C–H 1.74 Å", "log10_prefactor": 13.4}, {"step": "CH2NC* → CN* + CH2*", "times": "4", "rev-vdW-DF2": [-0.79, 0.99, 2.7, 4.4, 5.7], "r²SCAN+rVV10": [-0.95, 1.01, 2.5, 4.3, 5.5], "optB88-vdW": [-0.74, 1.0, 2.6, 4.3, 5.6], "RPBE": [-0.48, 1.2, 0.5, 2.6, 4.1], "bonds_at_the_saddle": "N–C 2.00 Å", "log10_prefactor": 13.1}, {"step": "CH2* → CH* + H*", "times": "4", "rev-vdW-DF2": [0.16, 0.8, 5.6, 7.0, 7.9], "r²SCAN+rVV10": [0.13, 0.88, 4.8, 6.2, 7.3], "optB88-vdW": [0.1, 0.83, 5.3, 6.7, 7.6], "RPBE": [0.25, 0.82, 5.4, 6.7, 7.7], "bonds_at_the_saddle": "C–H 1.66 Å", "log10_prefactor": 13.9}, {"step": "CH* → C* + H*", "times": "4", "rev-vdW-DF2": [0.74, 1.53, -1.9, 0.7, 2.6], "r²SCAN+rVV10": [0.84, 1.72, -4.0, -1.0, 1.1], "optB88-vdW": [0.7, 1.61, -2.8, 0.0, 2.0], "RPBE": [0.85, 1.56, -2.3, 0.4, 2.3], "bonds_at_the_saddle": "C–H 1.71 Å", "log10_prefactor": 14.2}, {"step": "CN* + H* → HCN*", "times": "4", "rev-vdW-DF2": [-0.13, 0.58, 7.3, 8.4, 9.2], "r²SCAN+rVV10": [-0.14, 0.62, 6.9, 8.1, 8.9], "optB88-vdW": [-0.24, 0.59, 7.3, 8.4, 9.2], "RPBE": [-0.23, 0.44, 8.8, 9.6, 10.2], "bonds_at_the_saddle": "C–H 1.54 Å", "log10_prefactor": 13.5}, {"step": "HCN* → HCN(g)", "times": "4", "rev-vdW-DF2": [2.09, 2.09, -4.6, -0.8, 1.8], "r²SCAN+rVV10": [2.2, 2.2, -5.7, -1.8, 1.0], "optB88-vdW": [2.12, 2.12, -4.9, -1.0, 1.6], "RPBE": [1.32, 1.32, 3.7, 6.0, 7.6], "log10_prefactor": 17.6}, {"step": "2 C* → C2*", "times": "2", "rev-vdW-DF2": [-0.7, 0.98, 2.5, 4.3, 5.5], "r²SCAN+rVV10": [-0.61, 1.2, 0.1, 2.3, 3.9], "optB88-vdW": [-0.44, 1.04, 1.8, 3.7, 5.0], "RPBE": [-0.84, 0.9, 3.3, 5.0, 6.1], "bonds_at_the_saddle": "C–C 2.20 Å", "log10_prefactor": 12.9}, {"step": "2 H* → H2*", "times": "10", "values": "as above"}, {"step": "H2* → H2(g)", "times": "10", "values": "as above"}, {"step": "Ti* → Ti(s)", "values": "as above"}, {"step": "5/6 TiSi2(s) → 1/6 Ti5Si4(s) + Si*", "times": "2", "reaction_energy_eV": {"rev-vdW-DF2": -0.44, "r²SCAN+rVV10": -0.5, "optB88-vdW": -0.53, "RPBE": -0.46}}, {"step": "1/2 Ti(s) + Si* → 1/2 TiSi2(s)", "times": "2", "values": "as above"}]}, "by_thermodynamics": {"about": "Each reactant's most favourable overall reaction by itself or with the film, whatever its rate, among the calculated solids and this network's gases, by rev-vdW-DF2's free energy at 300 °C.", "Ti(N(CH3)2)4": {"reaction": "11/3 TiSi2(s) + Ti(N(CH3)2)4(g) → 22/3 SiC(s) + 2/3 TiC(s) + 4 TiN(s) + 12 H2(g)", "electronic energy, and free energy at 200, 300 and 400 °C with each gas at 1 bar, in eV": {"rev-vdW-DF2": [-8.92, -16.74, -17.83, -18.94], "r²SCAN+rVV10": [-9.59, -17.41, -18.49, -19.6], "optB88-vdW": [-10.24, -18.06, -19.14, -20.25], "RPBE": [-4.33, -12.15, -13.23, -14.34]}, "agreement": "The functionals agree on the sign at 300 °C, where they differ by up to 5.91 eV, or 34% of its mean size."}, "Si3H8": {"reaction": "Si3H8(g) → 3 Si(s) + 4 H2(g)", "electronic energy, and free energy at 200, 300 and 400 °C with each gas at 1 bar, in eV": {"rev-vdW-DF2": [-0.87, -2.29, -2.55, -2.82], "r²SCAN+rVV10": [-0.72, -2.15, -2.41, -2.68], "optB88-vdW": [-0.78, -2.2, -2.47, -2.74], "RPBE": [-0.21, -1.63, -1.89, -2.16]}, "agreement": "The functionals agree on the sign at 300 °C, where they differ by up to 0.66 eV, or 28% of its mean size."}}, "decomposition_in_the_gas": {"method": "Single points in Gaussian bases in our DFT code, on PBE0-D3(BJ) structures, for the single steps that a search with the learned potential OrbMol-v2 found likeliest. Saddles have transition-state theory's rates, and bonds that break without one a ceiling, from rejoining at every collision. The rates are for 10 Pa of the vapour in 100 Pa of N2, and are forward ones alone, so less is lost where the products rejoin. Surfaces, chains and routes of several steps aren't counted, and can be far faster. Against 5 measured rates of silanes' and aluminium alkyls' eliminations at high pressure, the rates were off by a mean factor of 18.1 in ωB97M-V, 19.8 in PBE0-D3(BJ) and 86.0 in r²SCAN-D4. As free-energy barriers, in ωB97M-V, 8 differences between them of over 0.2 eV (0.68 on average) were 29% off, and 100% had the right sign. So ωB97M-V missed our pass mark (tenfold, with differences under 50% off and 85% right in sign). No transition metal's rate was checked, nor the slowing at low pressure. These rates aren't in the simulation.", "Ti(N(CH3)2)4": {"fastest_at_400_°C": "Ti(N(CH3)2)4 → Ti(CH3NCH2)(N(CH3)2)2 + HN(CH3)2", "log10 of the calculated channels' forward rate per second at 200, 300 and 400 °C": {"ωB97M-V": [-4.0, -1.0, 1.2], "PBE0-D3(BJ)": [-3.4, 0.4, 2.3], "r²SCAN-D4": [-4.3, -0.2, 2.1], "ωB97M(2)": [-3.9, -0.7, 1.4], "CCSD(T)": [-4.5, -0.7, 1.4]}}, "Si3H8": {"fastest_at_400_°C": "Si3H8 → SiH3SiH + SiH4", "log10 of a ceiling on the calculated channels' forward rate per second at 200, 300 and 400 °C": {"ωB97M-V": [-6.4, -2.3, 0.6], "PBE0-D3(BJ)": [-8.8, -4.2, -1.2], "r²SCAN-D4": [-8.9, -4.2, -1.1], "ωB97M(2)": [-6.9, -2.7, 0.2], "CCSD(T)": [-7.0, -2.7, 0.2]}}}}, "simulated_growth": {"about": "Simulated every 25 °C. Growth is the metal's atoms a nm² in the last cycle, and counts from 0.15. It's unlimited, as in chemical vapour deposition, if it's over 30 or if a dose of the precursor by itself still deposits over a quarter as much after 200 to 1,900 s of it, on the shared steps, which lack any traps or routes that this cycle's add. That deposit may then still be changing, by tenfold or more. What one reactant deposits otherwise is named at about that share, and etching is a net loss of the metal. Such rates assume an endless supply of gas. Self-limited growth needn't be saturated, since the cycle may clear the residues that stop a reactant by itself. A window is where growth is self-limited, the metal's share of the deposit is within 9 at.% of the film's, the precursor doesn't go on depositing with its residues, and no foreign solid is named. One is named only if it's favoured at the end of every dose (in unlimited growth, of the precursor's), among the elements and the incomplete set of compounds, nearly all binary, that were calculated. The face also has to hold over one atom a nm² of each of its foreign elements, even if only in whole ligands, so a solid may be favoured within a window too. Of several, the one that gains most for each of its atoms is named, though another may be more stable. All four functionals put every checked deposition from a halide, a carbonyl or RuO4 too far uphill, by about half of its enthalpy's mean size, so a lack of growth, or etching, may be false even where they agree.", "doubt": "The precursor's carbon has no sink in the model's main runs, so any that stays shuts the face, and limits the growth by assumption. A lack of deposition by the precursor alone, or a window's upper end, is therefore no sign that it's stable. In the other limit, if its carbon can also become graphite with no barrier, which may be too easy, the precursor alone first goes on depositing at 375 °C in rev-vdW-DF2. Only bare C atoms and chains become graphite, so any other fragments can jam the face, and delay that by over 100 K. Near or below the simulated amounts of Si*, DFT's layers rebuild the face or react, so their saturation is unsure, and a real face may go on reacting.", "rev-vdW-DF2": {"outcomes": {"50 to 650 °C": "no growth of TiSi2, with solid SiC favoured"}, "°C": [100, 150, 200, 250, 300, 350, 400], "Ti in a cycle": [0, 0, 0, 0.0078, 0, 0, 0], "Si in a cycle": [0, 0, 0, 0.016, 0, 0, 0], "Ti from the precursor alone, with no sink for its carbon": [0, 0, 0, 0.025, 0, 0, 0], "Ti from the precursor alone, if its residues can form solids, and its carbon graphite, with no barrier": [0, 0, 0, 0.028, 0.0065, 0.0081, 30], "still_changing_in_the_last_cycle": "250 °C", "C left in broken ligands by its first dose": [3.7, 11, 11, 11, 11, 13, 13], "at_400_°C_where_the_cycles_give_no_growth": {"left_on_each_nm2": {"Si*": 14, "C2*": 6.7, "N*": 0.92}, "most_limiting_step": "None was found within a few cycles, but making CH3NCH2* → CH3NCH2(g) ten times faster both ways helps later. Over the last 20 of 200 more cycles the mean growth is 0.00061 with that haste, and 0.00033 without. No other step was followed so long."}}, "r²SCAN+rVV10": {"outcomes": {"50 to 650 °C": "no growth of TiSi2, with solid SiC favoured"}, "°C": [100, 150, 200, 250, 300, 350, 400], "Ti in a cycle": [0, 0, 0, 0, 0.013, 0, 0], "Si in a cycle": [0, 0, 0, 0, 0.027, 0, 0], "Ti from the precursor alone, with no sink for its carbon": [0, 0, 0, 0, 0.0078, 0.0085, 0], "Ti from the precursor alone, if its residues can form solids, and its carbon graphite, with no barrier": [0, 0, 0, 0, 0.0089, 0.013, 0], "still_changing_in_the_last_cycle": "300 to 325 °C", "C left in broken ligands by its first dose": [3.4, 4.2, 11, 11, 11, 11, 11], "at_400_°C_where_the_cycles_give_no_growth": {"left_on_each_nm2": {"Si*": 14, "C2*": 6.2, "N*": 3.4}, "most_limiting_step": "The face is still slowly filling with C and N, of which the doses remove less than they bring."}}, "optB88-vdW": {"outcomes": {"50 to 650 °C": "no growth of TiSi2, with solid SiC favoured"}, "°C": [100, 150, 200, 250, 300, 350, 400], "Ti in a cycle": [0, 0, 0, 0.014, 0, 0, 0], "Si in a cycle": [0, 0, 0, 0.028, 0.0068, 0, 0], "Ti from the precursor alone, with no sink for its carbon": [0, 0, 0, 0, 0.027, 0, 0], "Ti from the precursor alone, if its residues can form solids, and its carbon graphite, with no barrier": [0, 0, 0, 0.007, 0.02, 0.0053, 11], "still_changing_in_the_last_cycle": "275 and 575 to 625 °C", "earlier_cycles_that_did_grow_where_the_last_doesn't,_if_ten_or_more": {"300 °C": 10}, "C left in broken ligands by its first dose": [4.3, 11, 11, 11, 11, 11, 14], "at_400_°C_where_the_cycles_give_no_growth": {"left_on_each_nm2": {"Si*": 14, "C2*": 7.1, "N*": 1.1}, "most_limiting_step": "None was found within a few cycles, but making CH3NCH2* → CH3NCH2(g) ten times faster both ways helps later. Over the last 20 of 200 more cycles the mean growth is 0.0019 with that haste, and 0.00098 without. No other step was followed so long."}}, "RPBE": {"outcomes": {"50 to 650 °C": "no growth of TiSi2"}, "°C": [100, 150, 200, 250, 300, 350, 400], "Ti in a cycle": [0, 0, 0, 0, 0, 0, 0], "Si in a cycle": [0, 0, 0, 0, 0, 0, 0], "Ti from the precursor alone, with no sink for its carbon": [0, 0, 0, 0, 0, 0, 0], "Ti from the precursor alone, if its residues can form solids, and its carbon graphite, with no barrier": [0, 0, 0, 0, 0, 0, 0], "C left in broken ligands by its first dose": [0, 0, 0, 0, 0, 0, 0], "at_400_°C_where_the_cycles_give_no_growth": {"left_on_each_nm2": {"Si*": 14}}}, "rev-vdW-DF2, if every adsorbate crowds every other": {"50 to 125 °C": "no growth of TiSi2", "150 to 250 °C": "no growth of TiSi2, with solid SiC favoured", "275 to 300 °C": "no growth of TiSi2", "325 to 350 °C": "no growth of TiSi2, with solid Si3N4 favoured", "375 to 625 °C": "no growth of TiSi2", "650 °C": "no growth of TiSi2, with solid C favoured"}}, "one_simulated_cycle": {"about": "Cycle 100 of rev-vdW-DF2's simulation at 400 °C, on each nm². Only the largest amounts are given.", "doses": [{"dose": "Ti(N(CH3)2)4", "gases_given_off_less_taken_up": {}, "left_after_its_purge": {"Si*": 14, "C2*": 6.7, "N*": 0.92}, "change_in_solids": {}}, {"dose": "Si3H8", "gases_given_off_less_taken_up": {}, "left_after_its_purge": {"Si*": 14, "C2*": 6.7, "N*": 0.92}, "change_in_solids": {}}]}, "simulated_window_up_to_400_°C": {"rev-vdW-DF2": "none", "r²SCAN+rVV10": "none", "optB88-vdW": "none", "RPBE": "none", "agreement": "No functional has one.", "rev-vdW-DF2, if every adsorbate crowds every other": "none"}}